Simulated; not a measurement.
{"formula": "TiGe2", "space_group": "Fddd", "property": "relaxed structure and formation energy", "method": {"name": "r²SCAN", "program": "dft", "known_error": "On alloys and other crystals with few anions or none in our tests, it missed measured formation enthalpies by 0.05 eV per atom and volumes by 1.5% on average."}, "notes": ["A learned potential took the relaxation's first steps, and DFT finished it. No distortion of lower symmetry was looked for, except any that an order of spins or orbitals brings, so the crystal may be unstable against one.", "The hull is built from a list of measured and predicted phases of these elements, in the same method. Most of those were relaxed by a learned potential and then loosely by DFT, which in a few left the potential's cell as it was.", "In our tests the cohesive energies of 22 transition metals missed by 0.4 eV per atom on average, and a compound carries its elements' errors in proportion.", "The states at the Fermi level are averaged over about 0.1 eV.", "The formation energy is relative to ω-Ti (lower in r²SCAN than its usual form) and diamond Ge.", "A real form can lie above another if it is made at high pressure or temperature. DFT can also misrank two forms, as r²SCAN puts rutile above anatase, and hcp Co above bcc."], "values": {"formation_energy_eV_per_atom": -0.394, "energy_above_hull_meV_per_atom": 49, "cohesive_energy_eV_per_atom": 4.54, "band_gap_eV": 0.0, "states_at_fermi_level_per_eV_per_atom": 0.33, "unenhanced_sommerfeld_coefficient_mJ_per_K2_per_mol_of_atoms": 0.77, "density_g_per_cm3": 6.75, "volume_Å3_per_atom": 15.83, "magnetic_order": "none", "dimensions_of_bonding": 3, "is_polar": false, "nearest_neighbours_Å": {"Ti–Ge": 2.62}, "neighbours": {"Ti": "10 Ge (4 at 2.62, 2 at 2.86 and 4 at 2.91 Å) and 4 Ti at 3.32 Å", "Ge": "5 Ti (2 at 2.62, 1 at 2.86 and 2 at 2.91 Å) and 5 Ge (2 at 2.63, 2 at 2.89 and 1 at 2.90 Å)"}, "lowest_mixture_of_other_formulas": [{"formula": "Ti5Ge4", "space_group": "Pnma", "share_of_atoms": 0.6, "formation_energy_eV_per_atom": -0.737, "structure_is_from": "the Materials Project"}, {"formula": "Ge", "share_of_atoms": 0.4}], "energy_above_that_mixture_meV_per_atom": 49}, "measured": ["Measured: band gap 0 eV (metallic, no gap).", "Measured: density 6.69 g/cm³ (TiSi2 type, X-ray).", "Measured: volume 15.97 Å³/atom (diffraction)."], "structure": {"origin_choice": 2, "cell": {"a": 5.037, "b": 8.624, "c": 8.744}, "sites": [["Ti", "8a", 0.125, 0.125, 0.125], ["Ge", "16f", 0.125, 0.457, 0.125]], "relaxed_in": "r²SCAN", "before_relaxation": {"source": "a calculated one from the Materials Project", "space_group": "Fddd", "origin_choice": 2, "cell": {"a": 5.024, "b": 8.618, "c": 8.759}, "sites": [["Ti", "8a", 0.125, 0.125, 0.125], ["Ge", "16f", 0.125, 0.4576, 0.125]]}}, "notes_on_the_results": {"notes": ["Another structure of this formula, one built by analogy with a form of HfGe₂, in space group Cmcm, lies 10 meV per atom below the crystal. That structure has a formation energy of −0.403 eV per atom and 16.1 Å³ per atom, and is listed with 6 atoms in its primitive cell. On its own mesh of k-points, that structure's gap is zero in r²SCAN.", "The relaxed crystal is itself among the listed phases, one from the Materials Project, and the Materials Project or the COD lists a sample in its space group.", "No lower state came from starting with parallel or opposed spins."]}, "run_times": {"relaxation_and_ground_state": ["The learned potential PET-MAD, first guess at the structure, which DFT may not use (6 atoms): 10 s on 4 vCPUs (AMD EPYC).", "r²SCAN single point, 9 runs: from 3 s (6 atoms, 360 k-points, light settings) to 1.9 min (12 atoms, 180 k-points, spin-polarised, light settings) on 4 vCPUs, summing to 3.8 min.", "r²SCAN single point, 3 runs (12 atoms, 180 k-points, spin-polarised, light settings): 14 to 25 s each on 16 vCPUs (AMD EPYC), summing to 54 s.", "r²SCAN relaxation (6 atoms, 360 k-points, 7 steps): 25 s on 4 vCPUs (AMD EPYC).", "r²SCAN single point with band energies (6 atoms, 8×8×8 k-mesh, bands at 367 k-points): 30 s on 4 vCPUs (Intel Xeon Platinum 8488C).", "Together these used 34 vCPU-minutes."]}}